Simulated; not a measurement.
{"formula": "PtSn3S8", "space_group": "R-3m", "property": "spin–orbit splittings at the band edges", "method": {"name": "r²SCAN with spin–orbit coupling", "program": "dft", "known_error": "In our tests on 11 semiconductors with no atom heavier than tellurium, r²SCAN's split-off energies were typically 5% under the measured ones (in Carrier and Wei, arXiv:cond-mat/0403409), while its gaps are usually too narrow, and its spin splittings have had only one test against measurement (Sakano et al., arXiv:1205.3005)."}, "notes": ["The bands, and so the gap, were made self-consistent with spin–orbit coupling, with no atom moved.", "The crystal has an inversion, which with time reversal keeps every level twofold, so no band's spins are split.", "Coordinates of k are in the reciprocal axes of the conventional cell.", "The remaining notes are on the crystal's structure and ground state.", "The gap in r²SCAN+rVV10 is typically 20 to 30% too narrow, by our tests."], "values": {"r²SCAN_gap_without_the_coupling_eV": 1.17, "r²SCAN_gap_with_the_coupling_eV": 1.22, "valence_top_at": "Γ", "conduction_bottom_at": "zone-boundary point k = (0, 0.5, 1)", "valence_spin_splitting_meV": 0, "valence_spin_splitting_coefficient_α_eV_Å": 0, "conduction_spin_splitting_meV": 0, "conduction_spin_splitting_coefficient_α_eV_Å": 0}, "structure": {"cell": {"a": 7.252, "c": 17.768}, "sites": [["Pt", "3a", 0, 0, 0], ["Sn", "9e", 0.5, 0, 0], ["S", "6c", 0, 0, 0.2502], ["S", "18h", 0.1565, 0.8435, 0.0778]], "relaxed_in": "r²SCAN+rVV10", "starting_structure": "a calculated one from the Alexandria database"}, "ground_state": {"method": "r²SCAN+rVV10", "program": "dft", "energy_above_hull_meV_per_atom": 15, "magnetic_order": "none"}, "notes_on_the_results": {"notes": ["Without the coupling, neither edge is a threefold level that lies clear of the other bands, so no split-off energy is given."]}, "run_times": {"this_property": ["r²SCAN single point, 2 runs (12 atoms): 8 s (50 k-points) and 9 s (5×5×5 k-mesh) on 4 vCPUs (AMD EPYC).", "r²SCAN single point with band energies, 2 runs (12 atoms, 50 k-points): 8 s (bands at 8 k-points) and 13 s (bands at 33 k-points) on 4 vCPUs (AMD EPYC).", "r²SCAN+SOC single point with band energies (12 atoms, 50 k-points, with a search for the band edges over many further k-points): 15 s on 16 vCPUs (AMD EPYC).", "Together these used 6.5 vCPU-minutes."]}}